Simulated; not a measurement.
{"formula": "ScZr2", "space_group": "C2/m", "property": "Bader charges", "method": {"name": "r²SCAN, with Bader's analysis of the density", "program": "our DFT code", "known_error": "In our tests on over 100 crystals, our DFT code's and VASP's mean charges of an element differed by 0.01 e in the median, and by about 0.3 e at most, in perchlorates, where our DFT code's match a calculation with all the electrons."}, "notes": ["Sites are numbered by element in the order of the structure's list, and are given only where an element's atoms differ by 0.05 e or more.", "A Bader charge is not an oxidation state: in a salt it's usually smaller, and in an alloy it also counts how the atoms share the space.", "Our own script averages the atoms' charges, and gives any maximum of the density on a bond between two like atoms of a non-metal or metalloid to those atoms.", "Electrons between the atoms, as in an electride, count as an atom's unless the density has a maximum there."], "caution": "The crystal's structure or ground state is in some doubt; see the notes after the results.", "structure": {"cell": {"a": 11.765, "b": 3.252, "c": 7.634, "beta": 103.11}, "sites": [["Sc", "4i", 0.0289, 0, 0.3077], ["Zr", "4i", 0.3014, 0, 0.358], ["Zr", "4i", 0.3607, 0, 0.9723]], "relaxed_in": "r²SCAN", "starting_structure": "a calculated one from the Alexandria database"}, "values": {"mean_charges_e": {"Sc": 1.09, "Zr": -0.55}, "charges_of_unlike_sites_e": {"Zr1": -0.65, "Zr2": -0.44}, "mean_basin_volumes_Å3": {"Sc": 14.6, "Zr": 28.3}}, "ground_state": {"method": "r²SCAN", "program": "our DFT code", "energy_above_hull_meV_per_atom": 18, "magnetic_order": "none"}, "notes_on_the_results": {"notes": ["The remaining notes are on the crystal's structure and ground state.", "Another structure of this formula, one from OQMD in space group Cmcm, lies 10 meV per atom below the crystal."]}, "run_times": {"this_property": ["Our DFT code, r²SCAN single point with Bader charges (6 atoms, 750 k-points): 22 s on 16 vCPUs (Intel Xeon)."]}}